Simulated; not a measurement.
{"formula": "Na3ScSb2S6", "space_group": "C2/m", "property": "band gap", "method": {"name": "HSE06, without phonons or spin–orbit coupling, but for the values that name the coupling", "program": "dft", "known_error": "In our tests on 150 semiconductors to which it gave 1 to 4 eV, HSE06 missed the measured gap by 0.3 eV on average, and was up to about 1 eV too narrow in ionic ones."}, "notes": ["HSE06's band edges were sought on its k-mesh, at points where the ground state's bands lie at or near their edges, and where its own levels pointed to a narrower gap. So a place that symmetry doesn't fix is usually taken from those bands, and is only rough.", "The change that spin–orbit coupling makes to the gap is from HSE06 made self-consistent with it.", "In our tests on 16 gaps under 4 eV, HSE06 with the coupling was 0.2 eV narrower than measured on average, and it can be 1 eV narrower in an ionic crystal.", "Coordinates of k are in the reciprocal axes of the conventional cell."], "values": {"band_gap_eV": 2.02, "gap_type": "indirect", "valence_top_at": "zone-boundary point k = (0, 1, 0)", "conduction_bottom_at": "near k = (0, 0, 0.16)", "least_direct_gap_eV": 2.22, "least_direct_gap_at": "near k = (0.03, 0, 0.15)", "band_gap_with_spin_orbit_eV": 1.96, "least_direct_gap_with_spin_orbit_eV": 2.15}, "structure": {"cell": {"a": 6.78, "b": 11.752, "c": 6.981, "beta": 108.95}, "sites": [["Na", "2a", 0, 0, 0], ["Na", "4g", 0, 0.3286, 0], ["Sc", "2d", 0, 0.5, 0.5], ["Sb", "4h", 0, 0.1659, 0.5], ["S", "4i", 0.256, 0, 0.7251], ["S", "8j", 0.2348, 0.3406, 0.7252]], "relaxed_in": "r²SCAN", "starting_structure": "a calculated one from the Alexandria database"}, "ground_state": {"method": "r²SCAN", "program": "dft", "energy_above_hull_meV_per_atom": 41, "band_gap_eV": 1.71, "band_gap_with_spin_orbit_eV": 1.64, "magnetic_order": "none"}, "run_times": {"this_property": ["HSE06 single point with band energies, 2 runs (12 atoms): 14 s (20 k-points, bands at 2 k-points) and 17 s (36 k-points, bands at 5 k-points) on 16 vCPUs (Intel Xeon).", "HSE06+SOC single point with band energies (12 atoms, 20 k-points, bands at 2 k-points): 2.0 min on 16 vCPUs (Intel Xeon).", "Together these used 40 vCPU-minutes."]}}